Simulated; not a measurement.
{"formula": "Zr5Sn3", "space_group": "P6_3/mcm", "property": "relaxed structure and ground state", "method": {"name": "LDA", "program": "dft", "in_general": "The crystal is relaxed with density functional theory in a plane-wave PAW code, using LDA, the local density approximation, with spin. DFT starts from a learned potential's guess (PET-MAD or PET-OMat) where that lies near the starting structure, and from the starting structure too where the guess goes far. A few collinear magnetic orders are tried wherever a moment survives, and the relaxation keeps the starting symmetry unless such an order lowers it. All this is at 0 K, for perfectly ordered crystals, without zero-point energy, spin–orbit coupling, a Hubbard U or long-range dispersion forces.", "caveats": ["Its PAW files were made for PBE, and in tests two programs' LDA formation energies typically differed by 0.01 eV per atom, and by 0.02 in oxides."]}, "structure": {"cell": {"a": 8.376, "c": 5.678}, "sites": [["Zr", "4d", "1/3", "2/3", 0], ["Zr", "6g", 0.2473, 0, 0.25], ["Sn", "6g", 0.6085, 0, 0.25]], "relaxed_in": "LDA", "starting_structure": "a calculated one from the Materials Project", "before_relaxation": {"space_group": "P6_3/mcm", "cell": {"a": 8.524, "c": 5.798}, "sites": [["Zr", "4d", "1/3", "2/3", 0], ["Zr", "6g", 0.2493, 0, 0.25], ["Sn", "6g", 0.6092, 0, 0.25]]}}, "values": {"volume_Å3_per_atom": 21.56, "density_g_per_cm3": 7.82, "formation_energy_eV_per_atom": -0.637, "band_gap_eV": 0.0, "magnetic_order": "none"}, "notes_on_the_results": {"notes": ["Relaxed Zr₅Sn₃: space group P6_3/mcm, 16 atoms in the primitive cell, 21.56 Å³ per atom, 7.82 g/cm³", "Neighbours: Zr1 has 8 Zr (2 at 2.84 and 6 at 3.51 Å) and 6 Sn at 2.95 Å. Zr2 has 5 Sn (2 at 2.87, 1 at 3.03 and 2 at 3.09 Å) and 10 Zr (8 at 3.51 and 2 at 3.59 Å). Sn has 9 Zr at 2.87 to 3.09 Å and 2 Sn at 3.37 Å.", "Formation energy: −0.637 eV per atom, from ω-Zr (space group P6/mmm; LDA puts this form 15 meV per atom lower than hcp Zr) and white Sn (space group I4_1/amd; LDA puts this form 18 meV per atom lower than grey Sn).", "Magnetism: no moments. No lower state came from starting with parallel spins.", "Band gap (LDA): none, so it is a metal. The density of states at the Fermi level, averaged over about 0.1 eV, is 0.50 per eV per atom."]}, "run_times": {"this_calculation": ["LDA single point, 5 runs (16 atoms): from 9 s (150 k-points, light settings) to 25 s (324 k-points) on 4 vCPUs, summing to 85 s.", "LDA relaxation (16 atoms, 175 k-points, 5 steps): 14 s on 16 vCPUs (AMD EPYC).", "LDA single point with band energies (16 atoms, 175 k-points, bands at 78 k-points): 11 s on 16 vCPUs (Intel Xeon).", "Together these used 12 vCPU-minutes."]}}